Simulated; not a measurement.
{"formula": "Rb3Li2ZnF9", "space_group": "P-3m1", "property": "optical response and colour of a metal", "method": {"name": "r²SCAN", "program": "dft", "known_error": "In our tests on 21 metals, its reflectance near 633 nm missed the measured one by 4 percentage points in the median, but by 19 to 28 in copper, TiN and AuAl₂, and in an earlier test by 38 in VN."}, "notes": ["The spectrum is that of independent particles, without local fields or spin–orbit coupling. The free electrons' damping isn't calculated, but taken as 0.1 eV. The transitions between bands are smeared by 0.1 eV, and their lifetimes, which would smooth peaks and dips, are left out.", "A reflectance is a flat surface's at normal incidence, and the colour is that of its mirror reflection in daylight. They and ε are means over polarisations. The film is free-standing and has that mean ε, and the sunlight is AM1.5G. The sphere is far smaller than the wavelength, and a value for a range is a mean over photon energy. The dip is the lowest clear local minimum from 390 to 750 nm, and its place is only rough.", "These are the figures of the magnetic order that is given, and can change much with that order. The plasma energy and colour can be far off if the moments are false.", "The lowest plasmon is taken as the first energy at which ε₁ rises through zero with an ε₂ under 2, or under 5 if that zero is sharp. The strongest peak of energy loss can lie far higher.", "The remaining notes are on the crystal's structure and ground state.", "Without a U, r²SCAN can turn an insulating oxide or halide with moments into a metal.", "r²SCAN can give a metal moments that are too large, or that the real one lacks, and can choose the wrong order."], "caution": "The crystal's structure or ground state is in some doubt; see the notes after the results.", "values": {"unscreened_plasma_energy_of_free_electrons_eV": 0.58, "least_unscreened_plasma_energy_over_polarisations_eV": 0.52, "polarisation_of_plasmon_and_onset": "across c", "lowest_plasmon_eV": 0.89, "interband_onset_eV": null, "width_of_clear_window_above_plasmon_eV": 0.0, "reflectance_percent": {"450 nm": 20, "550 nm": 5, "633 nm": 1, "650 nm": 1}, "permittivity_at_633_nm": {"ε1": 1.6, "ε2": 0.09}, "dip_in_reflectance": {"wavelength_nm": 670, "reflectance_percent": 1}, "interband_ε2": {"0.5 eV": 11, "0.75 eV": 4.5, "1 eV": 2.4, "1.25 eV": 3.5, "1.5 eV": 0.78, "2 eV": 0.06, "3 eV": 2.1, "5 eV": 0.0}, "colour_CIELAB": {"L*": 27, "a*": 12, "b*": -42, "C*": 43}, "sunlight_absorbed_by_an_opaque_piece_percent": 84, "daylight_through_a_10_nm_film_percent": 98, "width_of_hyperbolic_range_eV": 0.0, "absorption_of_a_small_sphere_in_water_um2_per_um3": {"400 to 700 nm": 13, "700 to 1350 nm": 12}, "mean_interband_ε2_from_800_to_2500_nm": 3.9}, "structure": {"cell": {"a": 5.844, "c": 7.181}, "sites": [["Rb", "1a", 0, 0, 0], ["Rb", "2d", "1/3", "2/3", 0.327], ["Li", "2d", "1/3", "2/3", 0.8854], ["Zn", "1b", 0, 0, 0.5], ["F", "3e", 0.5, 0, 0], ["F", "6i", 0.1539, 0.8461, 0.6529]], "relaxed_in": "r²SCAN", "starting_structure": "a calculated one from the Alexandria database"}, "ground_state": {"method": "r²SCAN", "program": "dft", "energy_above_hull_meV_per_atom": 36, "magnetic_order": "ferromagnetic"}, "notes_on_the_results": {"notes": ["The free electrons' plasma energy is 0.58 eV (0.6 across c and 0.5 along c). The plasmon is given for light polarised across c, where the crystal conducts best. That polarisation's ε₁ first rises through zero at 0.24 eV, but with an ε₂ of 11 that is too damped to count as a plasmon. The lowest zero that is sharp, or has little loss, is the plasmon at 0.89 eV. By axis, the lowest plasmons are: 0.89 eV (a zero at 0.24 eV is too damped) across c and 0.88 eV along c.", "Up to 8 eV, the mean ε₂ of the transitions between bands has local peaks of 4.2 at 1.2 eV and 4.6 at 2.8 eV. For light polarised across c, the ε₂ of the transitions between bands is already over 1 at 0.3 eV, the lowest energy that is looked at, so no onset is given. But it falls under 1 higher up. Counting only energies below 5 eV, it stays there longest from 3.19 eV, and that stretch ends at 11.04 eV. It is over 1 at the plasmon, so no clear window, in which it would stay under 1, opens there.", "Between 0.5 and 5 eV, a small sphere of it in water absorbs with its most prominent peak at 3.01 eV, where its cross-section for each volume is 66 μm² per μm³ and ε is −2.4 + 1.8i for the polarisation that absorbs most. The sphere's plasmon needs ε₁ near −3.5 and a small ε₂.", "From 0.46 eV to 0.66 eV, ε₁ is negative for one polarisation and positive for another, and that is the widest of several such stretches. But to count as hyperbolic it has to be larger in size than ε₂ in both, and no such range is 0.05 eV wide. Within that stretch it comes nearest at 0.55 eV, where ε is 3.2 + 8.1i across c and −5.5 + 14i along c.", "The remaining notes are on the crystal's structure and ground state.", "The Zn ions lie on a symmetry axis and, by a rough count from the net moment, may have their d level partly filled. Uniform strains that split it led to no clearly lower state, but no run started from a Jahn–Teller distortion that alternates from ion to ion. So r²SCAN could have missed a gap that needs such a distortion, or an order of the orbitals or charges.", "The ground state's Fermi level lies about 0.3 eV below a gap of about 7.4 eV, with 2 holes between them for every 15 atoms."]}, "run_times": {"this_property": ["r²SCAN single point with independent-particle optics (15 atoms, 576 k-points, 121 bands, k·p interpolation between the k-points, spin-polarised): 1.9 min on 16 vCPUs (Intel Xeon)."]}}